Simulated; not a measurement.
{"material": "amorphous Lu₀.₉Al₀.₁O₁.₅ on monolayer MoS₂", "family": "amorphous insulators on monolayer channels", "design": {"channel": "MoS2", "host": "Lu", "guest": "Al", "share": 0.1, "nitrogen": 0}, "what": "one periodic stack of amorphous Lu₀.₉Al₀.₁O₁.₅ and monolayer MoS₂, with two interfaces", "formula": "Al4Lu40Mo12H8O70S24", "method": "A stack is periodic, with one perfect trigonal prismatic sheet of 12 formula units between the two faces of a film of the insulator. The film was melted and quenched alone by the learned potential PET-MAD, with every mass set to 25 u, and four hydrogens on each face, which extra anions balance (two H₂O in an oxide). Restraints kept it within 21 Å, the anions apart, and each hydrogen on an anion near its face. That potential, with D3's dispersion, laid the sheet on the film and set the stack's height. Then r²SCAN+rVV10 relaxed its atoms for up to about eight steps at Γ, and r²SCAN at one other k-point lined up the sheet and the film's middle by the potentials at their atoms. The insulator's edges are medians over 6 cells of the glass alone, which PET-MAD quenched and r²SCAN relaxed. They are from PBE0 with 1/ε∞ of exact exchange, in one snapshot of PET-MAD's zero-point and 300 K vibrations. The sheet is cut from the 2H crystal, as r²SCAN+rVV10 relaxes that. Its edges are the free sheet's in HSE06, each moved as spin–orbit coupling moves r²SCAN's. The code is our DFT code, but for the crystal, the spin–orbit shifts and the glass's ε∞, which are VASP's.", "check_against_measurements": {"summary": "This method failed its check, against 20 barriers for holes by photoemission on MoS₂ and WS₂ of one or more layers. A change of insulator was 1.31 eV off (root mean square), where 0.5 was allowed and predicting no change gives 1.28. The values were 1.0 eV off, and the worst, one each of TiO₂ and ZnO, 2.5 eV. Three changes of channel on silica were 0.95 eV off, against 0.57. Six conduction edges by internal photoemission were from 0.4 eV too low to 1.4 eV too high. These figures are from before hydrogen was tethered to the anions in the melt. The channel's gap, which the barrier for electrons subtracts, is unchecked, as are the density, the permittivity and the bonds.", "properties": {}}, "caveats": ["The barriers rest on the dipoles of the film's faces, which the potential and the assumed amount of hydrogen set, and the standard errors leave that out. The potential feels no long-range field, and nothing keeps a film unpolarised. So a stack's barriers are for the film's middle, between faces whose own can differ by 2 eV. An insulator that is grown on a sheet may meet it quite differently, and its screening of the sheet's gap isn't included.", "A stack has a gap if r²SCAN gives it over 0.3 eV at its one k-point. The others are averaged in, and the mean is unsound if they are the majority.", "By our own rule, a cell is partly crystallised if its cations' strongest Bragg peak is over half a perfect crystal's. Glassy ones have 0.15 to 0.4 of it, and some lie between.", "The hybrid's gaps of these glasses can miss those of real films by about 2 eV either way. Silica's is 9.9 eV against a measured 8.9 (Afanas'ev and Stesmans, 2000).", "The quick quench leaves defects in some films, such as molecules of water, or silicon with under four anions."], "this_stack": {"electron_barrier_ev": 3.141, "hole_barrier_ev": 0.494, "r2scan_gap_at_one_k_point_ev": 1.39}, "mean_of_all_stacks": {"electron_barrier_ev": 3.189, "hole_barrier_ev": 0.446, "percent_with_a_gap": 100.0}, "partly_crystallised": false, "strongest_bragg_peak_of_the_cations": 0.397, "closest_pair_across_without_hydrogen": {"atoms": "S–O", "angstrom": 2.66}, "hydrogens_on_no_anion": 0, "oxygens_with_two_or_more_hydrogens": 0, "quench_ps": 15.0, "structure_from_learned_potential": {"lattice_angstrom": [[11.0, 0.0, 0.0], [-5.5, 9.526, 0.0], [0.0, 0.0, 23.227]], "sites_fractional": [["Mo", 0.1583, 0.6816, 0.0617], ["S", 0.8223, 0.3463, 0.9936], ["S", 0.8248, 0.3466, 0.1275], ["Mo", 0.3255, 0.0129, 0.0612], ["S", 0.9917, 0.6793, 0.9941], ["S", 0.99, 0.6794, 0.1284], ["Mo", 0.159, 0.1803, 0.0607], ["S", 0.8261, 0.8462, 0.9923], ["S", 0.8236, 0.847, 0.1262], ["Mo", 0.3253, 0.5125, 0.0605], ["S", 0.9936, 0.1812, 0.9929], ["S", 0.9899, 0.1832, 0.1248], ["Mo", 0.4919, 0.8474, 0.0608], ["S", 0.1585, 0.5167, 0.9949], ["S", 0.1584, 0.5132, 0.1273], ["Mo", 0.4927, 0.3476, 0.0617], ["S", 0.159, 0.0126, 0.9942], ["S", 0.1584, 0.0124, 0.1277], ["Mo", 0.6591, 0.6796, 0.0593], ["S", 0.3271, 0.3451, 0.9947], ["S", 0.3244, 0.347, 0.1283], ["Mo", 0.8241, 0.013, 0.0592], ["S", 0.4902, 0.68, 0.9931], ["S", 0.4932, 0.6799, 0.1265], ["Mo", 0.6573, 0.1787, 0.0609], ["S", 0.3249, 0.8468, 0.9943], ["S", 0.327, 0.8474, 0.1283], ["Mo", 0.8241, 0.5132, 0.0609], ["S", 0.4903, 0.1804, 0.9947], ["S", 0.4917, 0.1805, 0.1278], ["Mo", 0.9909, 0.8455, 0.0607], ["S", 0.6583, 0.512, 0.9935], ["S", 0.6594, 0.5161, 0.128], ["Mo", 0.9906, 0.3479, 0.0595], ["S", 0.656, 0.0122, 0.9933], ["S", 0.6593, 0.0128, 0.1278], ["Lu", 0.2712, 0.639, 0.5608], ["O", 0.8903, 0.929, 0.4295], ["O", 0.9602, 0.3116, 0.4308], ["Lu", 0.6136, 0.9314, 0.5787], ["Lu", 0.1144, 0.3939, 0.3571], ["O", 0.2485, 0.595, 0.465], ["O", 0.9031, 0.6769, 0.805], ["O", 0.6847, 0.1828, 0.3655], ["O", 0.7938, 0.9748, 0.3129], ["O", 0.3299, 0.4708, 0.5504], ["O", 0.4953, 0.7477, 0.5311], ["Lu", 0.2641, 0.2898, 0.6058], ["O", 0.0803, 0.9522, 0.2999], ["Lu", 0.6123, 0.6522, 0.2819], ["Lu", 0.743, 0.217, 0.706], ["O", 0.6659, 0.6517, 0.728], ["Lu", 0.3063, 0.7569, 0.7424], ["Lu", 0.2276, 0.9402, 0.5528], ["Lu", 0.57, 0.2433, 0.5634], ["O", 0.815, 0.0855, 0.8699], ["O", 0.9515, 0.9244, 0.7196], ["Lu", 0.3991, 0.0691, 0.6821], ["O", 0.8299, 0.7547, 0.2678], ["Lu", 0.1656, 0.3746, 0.4866], ["Lu", 0.6602, 0.3367, 0.3079], ["O", 0.9536, 0.3572, 0.8619], ["Lu", 0.9028, 0.23, 0.578], ["Lu", 0.8326, 0.0747, 0.398], ["O", 0.6256, 0.7815, 0.8424], ["O", 0.0252, 0.9175, 0.5883], ["Lu", 0.9869, 0.7029, 0.3039], ["Lu", 0.7534, 0.9086, 0.7029], ["O", 0.8803, 0.656, 0.6451], ["O", 0.0482, 0.1745, 0.3635], ["O", 0.5313, 0.116, 0.2589], ["Lu", 0.6688, 0.477, 0.6706], ["O", 0.0681, 0.4456, 0.5599], ["Lu", 0.5949, 0.9596, 0.3067], ["O", 0.9775, 0.0642, 0.222], ["O", 0.5298, 0.8305, 0.7179], ["Lu", 0.9114, 0.526, 0.5649], ["Lu", 0.4631, 0.6138, 0.6981], ["O", 0.5332, 0.4303, 0.294], ["Lu", 0.774, 0.3418, 0.4408], ["O", 0.526, 0.442, 0.8387], ["Lu", 0.2782, 0.6777, 0.293], ["Lu", 0.0785, 0.4481, 0.6847], ["O", 0.1222, 0.7158, 0.5537], ["O", 0.3053, 0.8841, 0.4716], ["O", 0.7859, 0.0381, 0.5244], ["O", 0.0867, 0.2086, 0.8025], ["O", 0.2985, 0.306, 0.44], ["O", 0.4969, 0.7596, 0.2674], ["Al", 0.3393, 0.1915, 0.4751], ["O", 0.8606, 0.4769, 0.2737], ["O", 0.2857, 0.6259, 0.6586], ["Lu", 0.6052, 0.979, 0.8173], ["Lu", 0.4139, 0.6643, 0.8637], ["O", 0.5575, 0.5652, 0.4647], ["Lu", 0.4565, 0.0209, 0.4134], ["O", 0.2541, 0.1209, 0.6545], ["Lu", 0.9209, 0.4916, 0.8019], ["O", 0.5886, 0.2563, 0.6563], ["Al", 0.8575, 0.7746, 0.6], ["O", 0.168, 0.0317, 0.4793], ["Lu", 0.4747, 0.7014, 0.4332], ["Lu", 0.9556, 0.9872, 0.5159], ["Lu", 0.1182, 0.6888, 0.4419], ["O", 0.6301, 0.673, 0.3698], ["O", 0.1068, 0.5977, 0.3566], ["O", 0.0039, 0.7739, 0.3921], ["O", 0.0747, 0.2017, 0.5458], ["O", 0.4454, 0.999, 0.5943], ["O", 0.3402, 0.5342, 0.3631], ["O", 0.3602, 0.2032, 0.5501], ["O", 0.4728, 0.4644, 0.6438], ["O", 0.1755, 0.7794, 0.2567], ["Lu", 0.48, 0.4415, 0.3848], ["Lu", 0.3023, 0.3572, 0.8165], ["O", 0.3496, 0.5531, 0.7775], ["O", 0.3377, 0.2065, 0.7684], ["O", 0.7603, 0.0746, 0.6437], ["O", 0.5894, 0.9185, 0.4031], ["Lu", 0.6963, 0.6419, 0.8155], ["O", 0.1201, 0.4495, 0.2674], ["Al", 0.9174, 0.9415, 0.277], ["O", 0.7877, 0.0721, 0.7622], ["O", 0.0815, 0.609, 0.7428], ["O", 0.2647, 0.4515, 0.8899], ["O", 0.9008, 0.5543, 0.4724], ["O", 0.8069, 0.7419, 0.5261], ["Lu", 0.1303, 0.1244, 0.7239], ["O", 0.3793, 0.8878, 0.3349], ["O", 0.6949, 0.4511, 0.3872], ["O", 0.7213, 0.4, 0.7572], ["Lu", 0.5624, 0.5879, 0.5538], ["O", 0.5415, 0.0934, 0.7539], ["O", 0.514, 0.21, 0.4656], ["O", 0.1199, 0.2811, 0.6719], ["O", 0.8846, 0.3815, 0.6431], ["Al", 0.9262, 0.2051, 0.8112], ["O", 0.7717, 0.2922, 0.5317], ["Lu", 0.7919, 0.679, 0.4342], ["O", 0.3295, 0.0964, 0.3676], ["O", 0.2261, 0.8836, 0.7163], ["O", 0.9384, 0.331, 0.7552], ["Lu", 0.2941, 0.9919, 0.2856], ["O", 0.7022, 0.7879, 0.6198], ["O", 0.5965, 0.1522, 0.8652], ["O", 0.3808, 0.8136, 0.8287], ["Lu", 0.5357, 0.2599, 0.805], ["Lu", 0.0044, 0.7637, 0.7226], ["Lu", 0.1039, 0.0206, 0.3886], ["O", 0.6763, 0.4693, 0.5752], ["H", 0.1229, 0.3923, 0.2368], ["H", 0.0692, 0.088, 0.2091], ["H", 0.5422, 0.1276, 0.2174], ["H", 0.9313, 0.4526, 0.2631], ["H", 0.8311, 0.0095, 0.879], ["H", 0.9188, 0.3266, 0.9003], ["H", 0.1682, 0.4163, 0.9009], ["H", 0.6254, 0.1695, 0.9048]]}, "structure_after_r2scan": {"lattice_angstrom": [[11.0, 0.0, 0.0], [-5.5, 9.526, 0.0], [0.0, 0.0, 23.227]], "sites_fractional": [["Mo", 0.1835, 0.7488, 0.062], ["S", 0.85, 0.4152, 0.9941], ["S", 0.8517, 0.4155, 0.1284], ["Mo", 0.351, 0.0818, 0.0612], ["S", 0.0175, 0.7482, 0.9941], ["S", 0.0166, 0.7487, 0.1292], ["Mo", 0.1847, 0.2485, 0.0617], ["S", 0.8517, 0.9157, 0.9931], ["S", 0.8472, 0.9117, 0.127], ["Mo", 0.3497, 0.5806, 0.061], ["S", 0.0182, 0.2478, 0.9942], ["S", 0.0172, 0.2493, 0.1281], ["Mo", 0.5164, 0.9146, 0.0607], ["S", 0.1839, 0.5835, 0.994], ["S", 0.1841, 0.5817, 0.1288], ["Mo", 0.5185, 0.4154, 0.0624], ["S", 0.1844, 0.0821, 0.9941], ["S", 0.1841, 0.0808, 0.1287], ["Mo", 0.6831, 0.7475, 0.0591], ["S", 0.3537, 0.414, 0.9955], ["S", 0.3509, 0.4158, 0.1294], ["Mo", 0.8509, 0.0812, 0.0612], ["S", 0.5137, 0.7465, 0.9922], ["S", 0.5178, 0.748, 0.127], ["Mo", 0.6842, 0.2483, 0.0617], ["S", 0.3494, 0.915, 0.9939], ["S", 0.3511, 0.9153, 0.1289], ["Mo", 0.8509, 0.5824, 0.0615], ["S", 0.5177, 0.2491, 0.9945], ["S", 0.5176, 0.2481, 0.1291], ["Mo", 0.0167, 0.9146, 0.0613], ["S", 0.6839, 0.5797, 0.9934], ["S", 0.6846, 0.5843, 0.1286], ["Mo", 0.0178, 0.4155, 0.0607], ["S", 0.6843, 0.0821, 0.9946], ["S", 0.6837, 0.08, 0.1287], ["Lu", 0.2653, 0.6215, 0.5623], ["O", 0.8876, 0.9124, 0.4283], ["O", 0.9565, 0.2897, 0.4299], ["Lu", 0.6099, 0.9118, 0.5764], ["Lu", 0.1127, 0.3742, 0.3567], ["O", 0.2409, 0.5749, 0.4648], ["O", 0.8909, 0.6511, 0.8065], ["O", 0.6789, 0.1646, 0.3642], ["O", 0.7847, 0.9514, 0.3096], ["O", 0.3228, 0.453, 0.5517], ["O", 0.4881, 0.7278, 0.5301], ["Lu", 0.2583, 0.2717, 0.6075], ["O", 0.0767, 0.9361, 0.2963], ["Lu", 0.6134, 0.6445, 0.2833], ["Lu", 0.7331, 0.1937, 0.7056], ["O", 0.6564, 0.627, 0.7285], ["Lu", 0.2952, 0.7371, 0.7431], ["Lu", 0.2216, 0.9201, 0.55], ["Lu", 0.5633, 0.2254, 0.5625], ["O", 0.8026, 0.0578, 0.8703], ["O", 0.9423, 0.9019, 0.7201], ["Lu", 0.3912, 0.0428, 0.6787], ["O", 0.8291, 0.7439, 0.2614], ["Lu", 0.1596, 0.3565, 0.4882], ["Lu", 0.6522, 0.3191, 0.3086], ["O", 0.9402, 0.3281, 0.8633], ["Lu", 0.8934, 0.2099, 0.5775], ["Lu", 0.828, 0.0556, 0.3967], ["O", 0.6131, 0.752, 0.8454], ["O", 0.021, 0.8984, 0.5872], ["Lu", 0.982, 0.6862, 0.3013], ["Lu", 0.7437, 0.8837, 0.7024], ["O", 0.8733, 0.6366, 0.6448], ["O", 0.039, 0.1518, 0.357], ["O", 0.5259, 0.1001, 0.257], ["Lu", 0.6614, 0.4552, 0.6707], ["O", 0.062, 0.4279, 0.5634], ["Lu", 0.5896, 0.9448, 0.3059], ["O", 0.9826, 0.0617, 0.2194], ["O", 0.5227, 0.8031, 0.725], ["Lu", 0.9057, 0.5087, 0.5648], ["Lu", 0.449, 0.5844, 0.702], ["O", 0.5328, 0.4205, 0.2927], ["Lu", 0.7727, 0.3247, 0.4399], ["O", 0.514, 0.4127, 0.8437], ["Lu", 0.2742, 0.6583, 0.2928], ["Lu", 0.0694, 0.4268, 0.6842], ["O", 0.1166, 0.6971, 0.5535], ["O", 0.2971, 0.8654, 0.4689], ["O", 0.7812, 0.0203, 0.5224], ["O", 0.0752, 0.181, 0.8052], ["O", 0.2877, 0.2878, 0.4381], ["O", 0.4918, 0.7443, 0.2652], ["Al", 0.3317, 0.1767, 0.4752], ["O", 0.8515, 0.4594, 0.272], ["O", 0.2795, 0.6086, 0.6611], ["Lu", 0.5922, 0.9485, 0.8152], ["Lu", 0.3991, 0.636, 0.8633], ["O", 0.5495, 0.5451, 0.4646], ["Lu", 0.4496, 0.0046, 0.4118], ["O", 0.2505, 0.1031, 0.656], ["Lu", 0.9091, 0.4656, 0.8028], ["O", 0.5796, 0.2338, 0.6562], ["Al", 0.853, 0.7563, 0.5992], ["O", 0.1628, 0.016, 0.4775], ["Lu", 0.4688, 0.6844, 0.4332], ["Lu", 0.952, 0.9699, 0.5152], ["Lu", 0.1123, 0.6688, 0.4397], ["O", 0.6295, 0.6583, 0.3708], ["O", 0.0995, 0.5761, 0.3548], ["O", 0.9994, 0.757, 0.3891], ["O", 0.0679, 0.1831, 0.5476], ["O", 0.4366, 0.9773, 0.5924], ["O", 0.338, 0.5203, 0.3611], ["O", 0.3539, 0.1881, 0.5499], ["O", 0.4663, 0.4444, 0.6445], ["O", 0.1703, 0.7588, 0.254], ["Lu", 0.475, 0.4245, 0.3844], ["Lu", 0.2882, 0.3269, 0.8236], ["O", 0.3386, 0.5203, 0.7817], ["O", 0.325, 0.1835, 0.7731], ["O", 0.7506, 0.0524, 0.6434], ["O", 0.5836, 0.9007, 0.4014], ["Lu", 0.6821, 0.6117, 0.8161], ["O", 0.1162, 0.4295, 0.266], ["Al", 0.9163, 0.9305, 0.2733], ["O", 0.7782, 0.0478, 0.7621], ["O", 0.0721, 0.5859, 0.7445], ["O", 0.2328, 0.4289, 0.8932], ["O", 0.8976, 0.5368, 0.4714], ["O", 0.8025, 0.722, 0.5254], ["Lu", 0.1243, 0.1021, 0.7252], ["O", 0.3727, 0.8695, 0.3332], ["O", 0.6894, 0.4331, 0.3871], ["O", 0.7095, 0.3751, 0.7588], ["Lu", 0.5548, 0.5672, 0.5541], ["O", 0.528, 0.0651, 0.7531], ["O", 0.5038, 0.1919, 0.4641], ["O", 0.1186, 0.265, 0.6756], ["O", 0.8729, 0.3594, 0.6437], ["Al", 0.915, 0.1779, 0.8106], ["O", 0.7651, 0.2734, 0.5301], ["Lu", 0.7876, 0.661, 0.434], ["O", 0.3268, 0.0816, 0.3637], ["O", 0.215, 0.8633, 0.7174], ["O", 0.9294, 0.3073, 0.7557], ["Lu", 0.2903, 0.9736, 0.2833], ["O", 0.6972, 0.7702, 0.6184], ["O", 0.5803, 0.1191, 0.8657], ["O", 0.3677, 0.7867, 0.8305], ["Lu", 0.523, 0.2309, 0.8054], ["Lu", 0.9929, 0.7405, 0.7236], ["Lu", 0.0994, 0.0024, 0.3861], ["O", 0.6702, 0.4499, 0.5754], ["H", 0.1124, 0.3723, 0.2339], ["H", 0.0771, 0.1303, 0.2302], ["H", 0.5455, 0.1153, 0.2163], ["H", 0.9221, 0.4329, 0.2641], ["H", 0.8171, 0.9794, 0.8767], ["H", 0.9026, 0.2874, 0.9003], ["H", 0.1336, 0.3989, 0.8887], ["H", 0.6195, 0.136, 0.9038]]}, "definitions": "The barrier for holes is the channel's valence edge less the insulator's, and that for electrons is the insulator's conduction edge less the channel's. By our own rule, the glass's valence edge passes over one filled level for every 20 anions, which in oxides usually puts it 0.2 to 0.7 eV under the highest, and with nitrogen can put it further. Its conduction edge passes over up to as many empty levels that are spread over fewer than ten atoms.", "run_times": ["r²SCAN and HSE06 on the channel in our DFT code, 2 runs (3 to 12 atoms): 8 to 30 s each on 16 vCPUs (AMD EPYC, Intel Xeon).", "melt, quench and vibrations of the glass with PET-MAD, 6 runs (100 atoms): 1,459 to 2,030 s each on 4 vCPUs (AMD EPYC, Intel Xeon).", "r²SCAN relaxation of the glass in our DFT code, 6 runs (100 atoms): 178 to 624 s each on 16 vCPUs (AMD EPYC, Intel Xeon).", "levels of the glass in our DFT code, once with HSE06 and twice with dielectric-dependent PBE0, 6 runs (100 atoms): 453 to 827 s each on 16 vCPUs (AMD EPYC, Intel Xeon).", "melt and quench of the film with PET-MAD, 16 runs (122 atoms): 729 to 2,105 s each on 4 vCPUs (AMD EPYC, Intel Xeon).", "relaxation of the sheet on the film with PET-MAD and D3, 16 runs (158 atoms): 280 to 616 s each on 4 vCPUs (AMD EPYC, Intel Xeon).", "r²SCAN+rVV10 relaxation of the stack in our DFT code, 16 runs (158 atoms): 95 to 241 s each on 16 vCPUs (AMD EPYC, Intel Xeon)."]}